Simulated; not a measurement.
{"formula": "MnCO3", "space_group": "P2/c", "property": "quasiparticle band gap", "method": {"name": "G₀W₀ from r²SCAN, without phonons or spin–orbit coupling, but for the values that name the coupling", "program": "VASP 6.6.1", "known_error": "In our tests on 16 magnetic insulators of 3d metals, G₀W₀ from r²SCAN missed the measured gap, mostly an optical one, by 0.35 eV on average and by 1.1 at worst, and was usually too narrow."}, "notes": ["The d orbitals of Mn are filled as in the ground state, but neither r²SCAN nor G₀W₀ has a U.", "Whether the gap is direct is judged in the zone of the magnetic cell, which is twice as large as the crystal's primitive cell and folds its bands.", "Excitations within a partly filled d shell can absorb light far below this gap.", "VASP gives the quasiparticle levels, in the ground state's magnetic order, and our own scripts extrapolate them in k-points and basis and interpolate them between k-points.", "The remaining notes are on the crystal's structure and ground state.", "A real form can lie above another if it is made at high pressure or temperature. DFT can also misrank two forms, as r²SCAN puts rutile above anatase, and hcp Co above bcc.", "r²SCAN+U can choose the wrong magnetic order, or give one to a crystal that really has none."], "values": {"band_gap_eV": 6.29, "gap_type": "indirect, but nearly direct", "least_direct_gap_eV": 6.41, "numerical_error_eV": 0.18, "band_gap_with_spin_orbit_eV": 6.28, "band_gap_in_r²SCAN_eV": 3.35, "quasiparticle_weight_at_valence_top": 0.75, "quasiparticle_weight_at_conduction_bottom": 0.78}, "structure": {"cell": {"a": 3.81, "b": 4.796, "c": 6.105, "beta": 106.09}, "sites": [["Mn", "2e", 0, 0.1864, 0.25], ["C", "2f", 0.5, 0.6859, 0.25], ["O", "2f", 0.5, 0.4174, 0.25], ["O", "4g", 0.2365, 0.1789, 0.6158]], "relaxed_in": "r²SCAN+U (U = 1.7 eV on Mn)", "starting_structure": "a calculated one from the Materials Project"}, "ground_state": {"method": "r²SCAN+U", "program": "our DFT code", "energy_above_hull_meV_per_atom": 35, "band_gap_eV": 4.21, "magnetic_order": "antiferromagnetic"}, "notes_on_the_results": {"notes": ["By their charge within the atoms' spheres, the states at the top are 64% Mn d and 27% O p, and those at the bottom 42% Mn d and 17% C p. In these runs r²SCAN's own gap is 3.35 eV. The electrons' permittivity ε∞, in the RPA on r²SCAN's orbitals, is 3.1 on the finest mesh. The quasiparticles' weights Z are 0.75 at the top and 0.78 at the bottom.", "Convergence: meshes of 8 and 12 k-points, with the screening and the empty bands cut off at 100 eV, put the two edge states 6.48 eV apart. Extrapolating the mesh changes that by +0.03 eV, and extrapolating the basis by −0.22 eV. These steps are numerical, and only their sum is G₀W₀'s gap. The basis's effect was found on a coarse mesh, in the chemical cell with parallel spins, with cutoffs of up to 400 eV, and carried to these states by a fit on their orbitals. The gap's numerical error is about ±0.18 eV, mostly from the basis.", "With spin–orbit coupling and the spins along c, the gap is 6.28 eV. The shifts are those of like states in self-consistent r²SCAN+U, at the edges' k-points and others near them in energy. That run has a U of 4 eV, starts from the collinear filling of the d orbitals, and tries no other.", "The remaining notes are on the crystal's structure and ground state.", "The crystal's relaxation began in space group P-1 with 10 atoms in the primitive cell, and ended within 0.03 Å of the higher symmetry of space group P2/c.", "The crystal lies 35 meV per atom above another structure of this formula, a measured one (COD 2101387) in space group R-3c."]}, "run_times": {"this_property": ["Our DFT code, r²SCAN+U single point with band energies (20 atoms, 160 k-points, bands at 5 k-points, spin-polarised): 13 s on 16 vCPUs (AMD EPYC)."]}}